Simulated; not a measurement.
{"formula": "HfAgIn", "space_group": "Cmcm", "property": "orbital make-up of the electronic states", "method": {"name": "r²SCAN, with Löwdin's projections of the states", "program": "our DFT code", "known_error": "In our tests on 61 crystals, our DFT code and VASP agreed within 0.05 eV on a centre and 1 point on a share nine times in ten, but another choice of orbitals often changes a share by 10 to 60% of itself, and typically moves a centre by 0.1 eV, or by 0.3 for an early metal's d and 0.7 for a metal's p."}, "notes": ["Our DFT code projects the states on free atoms' orbitals, made orthogonal by Löwdin's method, and our own script averages over energy, so counts and shares are approximate.", "A shell's centre is the mean energy of the middle 80% of its filled states, over all its element's atoms, and its marks are the means around their 10% and 90% points. Its count includes its share of the bonds, so a formally empty shell has one too.", "Energies are from the Fermi level, and states are counted down to −12 eV, or −17 for Hf 5d, In 5s and In 5p. A shell may have gaps between its marks, so its centre is a mean and needn't be a level. Weight in a distant band can pull a mark far out, and the centre too.", "Densities of states are of both spins, and are converged to about 5%, except beside narrow peaks and in dips. Those at the Fermi level are averaged over about 0.1 eV, so beside a steep edge they take in its tail.", "The rest of the states lies in shells that aren't named, such as most elements' outer s, or in no orbital, as between the atoms. Most metals' empty p shells aren't projected on, so their neighbours' counts and shares take in part of that weight.", "These states are calculated without spin–orbit coupling, which would split Hf 5d and In 5p."], "structure": {"cell": {"a": 4.388, "b": 12.535, "c": 4.345}, "sites": [["Hf", "4c", 0, 0.0889, 0.25], ["Ag", "4c", 0, 0.7468, 0.25], ["In", "4c", 0, 0.4072, 0.25]], "relaxed_in": "r²SCAN", "starting_structure": "a calculated one from the Alexandria database"}, "values": {"filled_shells": {"Hf 5d": {"electrons_per_atom": 3.2, "centre_eV": -2.01, "lower_mark_eV": -6.0, "upper_mark_eV": -0.4}, "Ag 4d": {"electrons_per_atom": 9.7, "centre_eV": -5.62, "lower_mark_eV": -6.4, "upper_mark_eV": -4.6}, "In 5s": {"electrons_per_atom": 1.1, "centre_eV": -6.42, "lower_mark_eV": -8.6, "upper_mark_eV": -2.6}, "In 5p": {"electrons_per_atom": 2.5, "centre_eV": -3.18, "lower_mark_eV": -6.8, "upper_mark_eV": -0.9}}, "states_at_the_fermi_level_per_eV_per_atom": 0.38, "mean_states_per_eV_per_atom_in_ranges_from_the_fermi_level": {"−1.5 to 0 eV": 0.54, "−0.3 to 0 eV": 0.41, "0 to 0.3 eV": 0.38, "0 to 1.5 eV": 0.47}, "shares_at_the_fermi_level_percent": {"Hf 5d": 64, "In 5p": 17, "Ag 4d": 4, "In 5s": 3, "the rest": 12}, "states_at_the_fermi_level_per_eV_per_atom_of_its_element": {"Hf 5d": 0.72, "Ag 4d": 0.045, "In 5s": 0.038, "In 5p": 0.2}}, "ground_state": {"method": "r²SCAN", "program": "our DFT code", "energy_above_hull_meV_per_atom": 49, "magnetic_order": "none"}, "notes_on_the_results": {"notes": ["Within 1.5 eV of the Fermi level the density of states, per eV and atom and averaged over about 0.1 eV, is highest (0.69) at +0.60 eV. Within 1.5 eV of the Fermi level it is lowest (0.35) at the upper end of that range."]}, "run_times": {"this_property": ["Our DFT code, r²SCAN single point with density of states (6 atoms, 648 k-points, 3,840-point k-mesh for the density of states): 18 s on 16 vCPUs (AMD EPYC)."]}}